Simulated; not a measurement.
{"material": "amorphous SiO₂/largely crystalline HfO₂ with an oxide layer of 50% Cs and 50% Gd", "family": "dipole layers between amorphous silica and largely crystalline hafnia", "design": {"dopant": "Gd", "codopant": "Cs", "share": 50}, "added_cations_1e14_per_cm2": {"Cs": 3.63, "Gd": 3.63}, "method": "Learned potentials made this structure. NEP89 quenched the two films, and PET-MAD relaxed them, and then, with every mass set to 25 u, melted the middle of the stack at 5000 K, held it at 3200 K for 4.5 ps, cooled it to 1400 K in 9 ps and then to 100 K, and relaxed it. r²SCAN in VASP at 420 eV (PAW, Γ point, dipole correction) then relaxed it for up to 12 steps, towards 0.12 eV/Å. Atoms tagged 0 stayed where the potentials put them, and those tagged 2 moved as one body. A threshold shift is the vacuum step of a blank, which is the same stack with a layer of HfO₂, less this stack's. The learned potential is poor for open 4f shells, so it melted Y in place of Gd, and only the DFT relaxation tells the two apart. There Gd is trivalent, with its 4f electrons held in the core, so their levels are left out of the gap. Our DFT code has no PAW file of Eu, Gd or Yb with 4f in the core, so VASP calculated these cells. The undoped ones are our DFT code's.", "check_against_measurements": "This method missed its check: for six elements, differences between mean shifts were 0.32 V off, where 0.25 was allowed and predicting no change gives 0.44. That supports a large change's direction, and not its size. The other quantities are unchecked. No measured shift was compared for Cs. Measured with Gd alone, in other stacks: about −0.35 V from a cap of unknown dose, though +0.11 V without the gate's silicon overlayer (Caraveo-Frescas et al., Applied Physics Letters, 2012).", "limits": "There is no silicon channel, gate metal or fixed charge, and the layer was put at the interface by hand. The potentials have no explicit long-range electrostatics. PET-MAD's energies favour large dipoles more than r²SCAN's do, so it probably exaggerates differences between layers. The slab's free faces can set its gap. The melt's height is fixed by an assumed volume for each oxide, which the added thickness mostly repeats.", "note": "This is one small glass. Its step scatters from glass to glass by 0.6 to 1.2 V, depending on the layer, so only the mean of many is a prediction. A state's shares are of its weight inside VASP's PAW spheres, and another division would give other shares.", "zero_of_the_shifts": "The blank only adds HfO₂ to HfO₂, which should shift nothing, yet its vacuum step lies 0.26 ± 0.05 V from that of the stack with no layer, for an unknown cause. So the zero of these shifts is unsure by about that much, and those from the blank were mostly more negative than the measured ones.", "threshold_shift_of_all_cells_V": {"mean": -1.103, "standard_error": 0.09, "cells": 126, "mean_from_the_stack_with_no_layer": -0.842}, "r2SCAN": {"vacuum_step_hafnia_less_silica_eV": 1.184, "slab_gap_eV": 2.974, "highest_filled_state_shares": {"Si": 0.0, "O": 0.92, "Hf": 0.08, "Cs": 0.0, "Gd": 0.0}, "lowest_empty_state_shares": {"Si": 0.37, "O": 0.57, "Hf": 0.0, "Cs": 0.02, "Gd": 0.04}, "threshold_shift_V": -2.71, "largest_force_left_eV_per_angstrom": 0.383, "dopants": {"Cs": {"effective_coordination_number": 5.24, "oxygen_bond_angstrom": 3.123, "share_of_its_oxygens_on_Si": 0.61, "share_of_its_oxygens_on_Hf": 0.43}, "Gd": {"effective_coordination_number": 5.08, "oxygen_bond_angstrom": 2.256, "share_of_its_oxygens_on_Si": 0.22, "share_of_its_oxygens_on_Hf": 0.78}}, "Si_O_Si_bridges": 45, "oxygens_on_one_Si": 6, "O_O_bonds": 0}, "structure_from_the_learned_potentials": {"cell_angstrom": [10.5, 10.5, 30.0], "elements": "Si Si O O Si O Si O Si Si O O O O O O Si O O Si O O Si O O O O O Si O O O O Si O O Si Si O O Si O Si Si O O Si Si O O O O O O Si O O O O O O O Si O O Si O Si Si O O Si O O O Hf Hf O Hf Hf O Hf Hf O O O O O O Hf O O O O O O O O O Hf Hf O O O Hf Hf O O O Hf O O O O Hf O Hf O O Hf Hf O Hf Hf Hf Hf O O O O O Hf O Hf O O O O O Hf O O O Hf Cs Cs O O Gd O Cs O O O Gd Cs O Gd Gd O", "tags": "1010111100011110001000011011000000011001111000111010100111000110000100011122122211121221221112212221211211121222212111221211212111222211212111221111111111111111", "positions_angstrom": [[1.001, 3.599, 12.074], [3.743, 7.962, 6.249], [9.563, 7.941, 13.359], [6.683, 7.696, 8.144], [7.634, 6.672, 11.518], [1.064, 7.598, 9.66], [3.974, 2.528, 14.333], [2.727, 5.639, 9.316], [7.82, 4.75, 7.302], [2.595, 2.684, 7.578], [5.491, 1.182, 6.415], [2.541, 10.177, 11.944], [4.476, 5.893, 12.768], [3.706, 1.116, 13.555], [6.385, 9.848, 10.319], [7.615, 5.301, 8.82], [2.109, 6.927, 8.558], [10.08, 1.79, 8.414], [6.298, 6.507, 10.591], [6.416, 6.373, 9.028], [4.412, 10.348, 8.377], [3.906, 3.559, 7.897], [4.159, 0.345, 6.841], [8.037, 10.249, 12.46], [5.241, 9.788, 12.627], [9.396, 4.462, 7.138], [4.69, 3.397, 13.113], [4.497, 1.018, 10.835], [6.806, 7.455, 6.532], [1.114, 6.364, 7.426], [6.284, 1.548, 8.911], [2.072, 2.208, 9.014], [2.573, 7.153, 5.396], [4.028, 4.717, 9.018], [5.128, 5.672, 8.365], [0.298, 3.314, 10.577], [9.924, 7.92, 9.734], [6.64, 1.864, 7.346], [7.368, 5.939, 6.276], [2.43, 4.352, 11.96], [1.157, 0.575, 12.026], [0.003, 4.464, 12.928], [9.424, 9.271, 12.477], [9.496, 8.738, 6.604], [3.752, 9.564, 5.948], [1.523, 3.654, 6.905], [4.027, 0.303, 12.232], [0.606, 2.038, 9.619], [4.529, 4.208, 10.505], [0.493, 5.216, 5.209], [7.112, 8.019, 12.266], [6.892, 3.44, 7.069], [7.748, 5.574, 12.663], [9.544, 8.254, 8.165], [1.056, 6.641, 5.834], [8.932, 6.814, 10.478], [9.746, 9.074, 10.863], [0.598, 0.712, 10.524], [3.296, 7.754, 7.813], [2.926, 1.389, 6.687], [8.011, 1.134, 6.948], [0.128, 10.279, 12.982], [4.057, 4.525, 12.076], [10.473, 7.84, 5.651], [5.292, 7.533, 5.916], [9.605, 1.288, 6.92], [10.063, 10.273, 6.539], [5.359, 0.396, 9.588], [0.107, 3.94, 6.201], [7.954, 8.522, 6.062], [10.096, 2.412, 5.812], [6.674, 9.509, 11.9], [9.133, 5.957, 20.855], [0.168, 0.306, 19.136], [1.963, 4.124, 22.974], [8.683, 0.623, 24.356], [1.435, 3.824, 16.414], [4.681, 7.629, 22.781], [3.436, 0.626, 24.366], [6.097, 2.375, 23.256], [7.65, 6.12, 18.309], [9.422, 0.079, 20.696], [5.556, 6.243, 17.881], [9.934, 4.128, 22.77], [5.438, 1.509, 18.577], [9.932, 0.626, 22.774], [4.732, 2.379, 24.732], [5.855, 9.358, 21.189], [4.682, 0.629, 22.778], [0.85, 5.876, 23.256], [8.612, 3.787, 19.366], [7.958, 1.047, 19.87], [5.809, 2.51, 21.122], [9.931, 7.627, 22.771], [1.962, 7.628, 22.976], [3.274, 9.087, 20.537], [9.98, 2.378, 24.73], [7.54, 9.376, 24.78], [7.539, 5.871, 24.785], [1.563, 1.982, 19.074], [6.097, 9.376, 23.258], [5.966, 7.856, 19.083], [1.527, 5.338, 20.631], [2.289, 2.376, 24.791], [8.596, 4.531, 17.344], [6.968, 2.658, 19.458], [7.217, 3.114, 17.323], [2.29, 9.376, 24.791], [10.092, 4.475, 15.866], [3.434, 7.626, 24.368], [7.212, 0.625, 22.964], [4.682, 4.133, 22.78], [1.962, 0.626, 22.978], [0.363, 2.413, 20.824], [0.849, 2.375, 23.26], [0.302, 4.594, 18.445], [4.884, 3.043, 17.335], [6.038, 6.14, 21.135], [9.981, 9.372, 24.73], [8.686, 7.622, 24.357], [7.743, 7.097, 20.199], [7.538, 2.373, 24.779], [10.208, 4.348, 20.494], [4.742, 7.785, 20.68], [0.848, 9.375, 23.259], [1.844, 6.017, 18.621], [7.212, 4.126, 22.966], [5.5, 4.256, 18.959], [2.125, 5.685, 16.713], [2.941, 3.358, 17.987], [7.208, 7.624, 22.972], [3.434, 4.125, 24.367], [9.981, 5.873, 24.727], [8.685, 4.123, 24.355], [8.606, 8.852, 20.193], [2.708, 0.366, 18.759], [4.732, 5.876, 24.742], [7.745, 5.478, 15.602], [2.289, 5.876, 24.787], [1.574, 9.358, 19.544], [0.625, 9.414, 21.235], [3.814, 6.315, 19.238], [4.734, 9.378, 24.737], [6.095, 5.873, 23.263], [7.684, 2.916, 11.365], [2.022, 7.306, 12.663], [4.935, 2.121, 15.537], [3.051, 2.351, 20.5], [5.787, 5.915, 14.717], [2.608, 3.179, 14.883], [7.197, 9.928, 17.285], [5.025, 4.824, 16.388], [5.537, 7.36, 16.247], [1.321, 2.07, 12.603], [9.348, 5.768, 14.21], [1.761, 10.242, 15.893], [0.796, 2.126, 17.207], [4.063, 4.188, 20.635], [4.458, 0.655, 20.451], [1.149, 7.816, 18.427]]}, "structure_after_r2SCAN": {"cell_angstrom": [10.5, 10.5, 30.0], "elements": "Si Si O O Si O Si O Si Si O O O O O O Si O O Si O O Si O O O O O Si O O O O Si O O Si Si O O Si O Si Si O O Si Si O O O O O O Si O O O O O O O Si O O Si O Si Si O O Si O O O Hf Hf O Hf Hf O Hf Hf O O O O O O Hf O O O O O O O O O Hf Hf O O O Hf Hf O O O Hf O O O O Hf O Hf O O Hf Hf O Hf Hf Hf Hf O O O O O Hf O Hf O O O O O Hf O O O Hf Cs Cs O O Gd O Cs O O O Gd Cs O Gd Gd O", "tags": "1010111100011110001000011011000000011001111000111010100111000110000100011122122211121221221112212221211211121222212111221211212111222211212111221111111111111111", "positions_angstrom": [[1.073, 3.581, 12.029], [3.743, 7.962, 6.249], [9.747, 8.099, 13.221], [6.683, 7.696, 8.144], [7.702, 6.726, 11.473], [1.094, 7.669, 9.608], [4.21, 2.686, 14.278], [2.701, 5.606, 9.246], [7.82, 4.75, 7.302], [2.595, 2.684, 7.578], [5.491, 1.182, 6.415], [2.67, 10.158, 12.042], [4.498, 6.043, 12.814], [3.878, 1.197, 13.655], [6.384, 9.829, 10.317], [7.615, 5.301, 8.82], [2.109, 6.927, 8.558], [10.08, 1.79, 8.414], [6.345, 6.548, 10.586], [6.416, 6.373, 9.028], [4.412, 10.348, 8.377], [3.906, 3.559, 7.897], [4.159, 0.345, 6.841], [8.082, 10.307, 12.424], [5.344, 9.849, 12.693], [9.396, 4.462, 7.138], [4.72, 3.477, 12.936], [4.542, 1.028, 10.872], [6.806, 7.455, 6.532], [1.114, 6.364, 7.426], [6.284, 1.548, 8.911], [2.072, 2.208, 9.014], [2.573, 7.153, 5.396], [4.028, 4.717, 9.018], [5.128, 5.672, 8.365], [0.323, 3.288, 10.551], [9.979, 7.981, 9.724], [6.64, 1.864, 7.346], [7.368, 5.939, 6.276], [2.372, 4.55, 11.989], [1.333, 0.591, 11.968], [-0.104, 4.078, 12.942], [9.521, 9.422, 12.374], [9.496, 8.738, 6.604], [3.752, 9.564, 5.948], [1.523, 3.654, 6.905], [4.119, 0.359, 12.322], [0.618, 2.011, 9.618], [4.499, 4.315, 10.522], [0.493, 5.216, 5.209], [7.158, 8.046, 12.26], [6.892, 3.44, 7.069], [7.885, 5.641, 12.61], [9.544, 8.254, 8.165], [1.056, 6.641, 5.834], [9.002, 6.867, 10.46], [9.715, 9.201, 10.754], [0.764, 0.656, 10.462], [3.296, 7.754, 7.813], [2.926, 1.389, 6.687], [8.011, 1.134, 6.948], [0.149, 10.49, 12.888], [4.013, 4.706, 12.091], [10.473, 7.84, 5.651], [5.292, 7.533, 5.916], [9.605, 1.288, 6.92], [10.063, 10.273, 6.539], [5.359, 0.398, 9.608], [0.107, 3.94, 6.201], [7.954, 8.522, 6.062], [10.096, 2.412, 5.812], [6.726, 9.545, 11.905], [9.694, 6.471, 20.645], [0.9, 0.838, 18.899], [2.772, 4.673, 22.682], [9.492, 1.172, 24.064], [2.06, 4.416, 16.419], [5.49, 8.178, 22.489], [4.245, 1.174, 24.074], [6.906, 2.924, 22.963], [8.304, 6.592, 18.038], [10.161, 0.528, 20.446], [6.184, 6.651, 17.645], [10.743, 4.677, 22.478], [6.194, 1.957, 18.324], [10.742, 1.175, 22.482], [5.541, 2.928, 24.44], [6.661, 9.832, 20.875], [5.491, 1.178, 22.486], [1.659, 6.424, 22.964], [9.336, 4.297, 19.124], [8.742, 1.528, 19.591], [6.592, 3.052, 20.828], [10.74, 8.176, 22.479], [2.771, 8.176, 22.684], [4.023, 9.593, 20.222], [10.789, 2.927, 24.438], [8.349, 9.925, 24.488], [8.349, 6.42, 24.493], [2.266, 2.509, 18.958], [6.906, 9.924, 22.966], [6.629, 8.308, 18.757], [2.103, 6.057, 20.522], [3.098, 2.925, 24.499], [9.295, 5.029, 17.162], [7.736, 3.104, 19.164], [7.949, 3.565, 17.074], [3.1, 9.925, 24.498], [10.83, 5.18, 15.71], [4.244, 8.175, 24.075], [8.021, 1.174, 22.672], [5.491, 4.682, 22.488], [2.771, 1.175, 22.685], [1.122, 3.03, 20.601], [1.658, 2.924, 22.967], [0.962, 5.376, 18.276], [5.516, 3.431, 17.123], [6.758, 6.668, 20.841], [10.79, 9.921, 24.438], [9.495, 8.171, 24.065], [8.407, 7.642, 19.895], [8.348, 2.922, 24.487], [10.852, 4.945, 20.313], [5.478, 8.313, 20.426], [1.657, 9.924, 22.967], [2.491, 6.682, 18.546], [8.021, 4.675, 22.673], [6.197, 4.715, 18.647], [2.931, 6.192, 16.68], [3.597, 3.741, 17.76], [8.018, 8.172, 22.68], [4.244, 4.674, 24.074], [10.79, 6.422, 24.435], [9.494, 4.672, 24.063], [9.388, 9.338, 19.804], [3.42, 0.939, 18.475], [5.541, 6.425, 24.45], [8.307, 5.828, 15.433], [3.098, 6.425, 24.494], [2.348, 9.925, 19.239], [1.413, 9.956, 20.934], [4.507, 6.795, 19.05], [5.543, 9.927, 24.444], [6.904, 6.422, 22.971], [7.714, 2.918, 11.659], [3.0, 8.01, 14.631], [5.364, 2.445, 15.353], [3.779, 2.89, 20.306], [6.331, 6.225, 14.456], [2.888, 3.398, 14.868], [7.671, 10.32, 16.984], [5.621, 5.172, 16.148], [5.981, 7.721, 15.972], [1.654, 2.091, 12.445], [9.813, 5.936, 13.931], [0.898, 11.191, 15.814], [1.118, 2.956, 17.314], [4.842, 4.735, 20.418], [5.201, 1.168, 20.211], [1.846, 8.444, 18.073]]}, "run_times": ["melt and quench of 2 cells with the learned potential PET-MAD, 64 runs (160 atoms): 2,176 to 5,678 s each on 4 vCPUs (AMD EPYC, Intel Xeon).", "r²SCAN relaxation in VASP, 126 runs (160 atoms): 1,190 to 7,216 s each on 16 vCPUs (AMD EPYC, Intel Xeon).", "HSE06 single point in VASP, 4 runs (160 atoms): 1,273 to 1,780 s each on 16 vCPUs (AMD EPYC, Intel Xeon)."]}